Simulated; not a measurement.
{"formula": "HfCrGe", "space_group": "P-62m", "property": "electric field gradients and quadrupole couplings", "method": {"name": "r²SCAN", "program": "dft", "known_error": "In our tests on 74 crystals, none a known magnet or with a U, 83 quadrupole couplings lay typically 10% from the measured ones, but small ones can be far off, and in four salts with nearly degenerate d orbitals Fe's Mössbauer splittings were mostly 1.6 to 3 times too large."}, "notes": ["The gradients are for atoms at rest. Vzz is the tensor's principal value of largest size. A coupling is the size of eQVzz/h, for the isotope's tabulated quadrupole moment Q (Stone, IAEA, INDC(NDS)-0833, 2021). A site's number counts its element's sites in the structure's order.", "Spin–orbit coupling is left out, which can move the gradients at and beside Hf. In our tests it moved some heavy elements' by next to nothing, and Bi's in Bi₂Se₃ by over half.", "The gradients are those of the magnetic state, whose order, uneven filling of the orbitals or slight distortion can give a site a gradient or an asymmetry that the structure's symmetry forbids. Where it makes a site's atoms differ, the largest is given. An NQR line leaves out the hyperfine field of that order, which would split it.", "The remaining notes are on the crystal's structure and ground state.", "r²SCAN puts the magnetic metals Cr, Fe and Co too low in energy beside many of their compounds, so one that has been made can seem unstable, most of all where that element is among its competing phases.", "r²SCAN can give a metal moments that are too large, or that the real one lacks, and can choose the wrong order."], "caution": "Some of these results are doubtful; see the notes after them.", "values": {"sites": {"Hf": {"Vzz_1e21_V_per_m2": -7.44, "asymmetry": 0.01, "isotope": "177Hf", "quadrupole_coupling_size_MHz": 607, "highest_NQR_line_MHz": 130}, "Cr": {"Vzz_1e21_V_per_m2": 0.63, "asymmetry": 0.02, "Vzz_axis": "along c", "isotope": "53Cr", "quadrupole_coupling_size_MHz": 2.27, "highest_NQR_line_MHz": 1.13}, "Ge1": {"Vzz_1e21_V_per_m2": -4.31, "asymmetry": 0.0, "isotope": "73Ge", "quadrupole_coupling_size_MHz": 20.4, "highest_NQR_line_MHz": 3.4}, "Ge2": {"Vzz_1e21_V_per_m2": -1.0, "asymmetry": 0.0, "isotope": "73Ge", "quadrupole_coupling_size_MHz": 4.73, "highest_NQR_line_MHz": 0.788}}}, "structure": {"cell": {"a": 6.774, "c": 3.711}, "sites": [["Hf", "3f", 0.4104, 0, 0], ["Cr", "3g", 0.7555, 0, 0.5], ["Ge", "1a", 0, 0, 0], ["Ge", "2d", "1/3", "2/3", 0.5]], "relaxed_in": "r²SCAN", "starting_structure": "a calculated one from the Alexandria database"}, "ground_state": {"method": "r²SCAN", "program": "dft", "energy_above_hull_meV_per_atom": 40, "magnetic_order": "ferromagnetic"}, "notes_on_the_results": {"notes": ["At Cr, a coarser mesh of k-points changes the gradient by 11%.", "By Löwdin's projections, Cr's d orbitals hold 5.12 electrons, and dxy + dx²−y² − (dxz + dyz)/2 − dz² is −0.10, with z along the axis of Vzz. These counts move charge from anions to cations, so they compare only between sites with like neighbours, and to about 0.03 electron. A positive imbalance makes Vzz more positive, but uneven p orbitals, which aren't counted, often outweigh it.", "At Hf, Ge1 and Ge2, a coarser mesh of k-points may change the gradient by up to a quarter, or by 0.04 × 10²¹ V/m² where it is small.", "The remaining notes are on the crystal's structure and ground state.", "The crystal lies 40 meV per atom above another structure of this formula, one from our own calculations in space group I4/mmm."]}, "run_times": {"this_property": ["r²SCAN single point with electric field gradients, 2 runs (9 atoms, spin-polarised): 57 s (1,700 k-points) and 2.4 min (3,168 k-points) on 16 vCPUs (AMD EPYC).", "r²SCAN single point (9 atoms, 832 k-points, spin-polarised): 2.7 min on 4 vCPUs (AMD EPYC).", "Together these used 64 vCPU-minutes."]}}